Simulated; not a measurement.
{"title": "PH₃(g) → PH₂* + H*, at the two atoms of one dimer (bare Si and bare Ge) on Si(001)-2×1", "sort": "dissociative adsorption", "process": "epitaxy on Si from the vapour, or its doping, pretreatment or contamination", "equation": "PH₃(g) → PH₂* + H*", "surface": "Si(001)-2×1: rows of dimers, eight to a cell. It is clean. The site is the two atoms of one dimer (Si and Ge), which are bare. In the equation, * marks a group on the surface.", "molecules": ["phosphine"], "series": [{"series": "dissociative adsorption, as the site's atoms change (reaction: PH₃(g) → PH₂* + H*; crystal: Si; face: (001)-2×1; cover of the other sites: none; site: the two atoms of one dimer)", "what_changes": "the site's atoms", "here": "at the two atoms of one dimer (bare Si and bare Ge)"}, {"series": "dissociative adsorption, as the reaction changes (crystal: Si; face: (001)-2×1; cover of the other sites: none; at the two atoms of one dimer (bare Si and bare Ge))", "what_changes": "the reaction", "here": "PH₃(g) → PH₂* + H*"}, {"series": "dissociative adsorption, as the crystal changes (reaction: PH₃(g) → PH₂* + H*; face: (001)-2×1; cover of the other sites: none; strain: that of growth on Si; at the two atoms of one dimer (bare Si and bare Ge))", "what_changes": "the crystal", "here": "Si"}, {"series": "dissociative adsorption, as the cover of the other sites changes (reaction: PH₃(g) → PH₂* + H*; crystal: Si; face: (001)-2×1; at the two atoms of one dimer (bare Si and bare Ge))", "what_changes": "the cover of the other sites", "here": "none"}, {"series": "dissociative adsorption, as the site changes (reaction: PH₃(g) → PH₂* + H*; crystal: Si; face: (001)-2×1; cover of the other sites: none; site's atoms: Si and Ge)", "what_changes": "the site", "here": "at the two atoms of one dimer (bare Si and bare Ge)"}], "method": {"slab": "The slab has 7 atomic layers, and was built at the bulk's r²SCAN+rVV10 lattice constants. Its lowest two layers are held, as is the underside's ending of H. The top's reconstruction and cover were chosen, and weren't tested against others. For this record DFT relaxed all but the 64 held atoms of the slab's 144 (GeSi₁₁₁H₃₂), in a periodic cell of 15.37 by 15.37 Å at 90° (2.36 nm²) that is 25 Å high.", "dft": "Plane-wave PAW DFT in our DFT code, with a cutoff of 510 eV (around which the plane waves fade out), the single k-point (0.25, 0.25), Gaussian smearing of 0.02 eV and a dipole correction. Each gas is one molecule in a box, at the same cutoff. Structures were converged on r²SCAN+rVV10's own forces, to 0.03 eV/Å unless a doubt says otherwise, by our optimiser, in which a learned potential only chooses the next point. Each energy is then a single point with a search for lower electronic states, magnetic ones included. The values in HSE06-D3(BJ), rev-vdW-DF2 and RPBE are such single points on r²SCAN+rVV10's structures, and not those methods' own minima or saddles. RPBE has no dispersion term, so can put a state that dispersion binds, as it does a large adsorbed molecule, far too high.", "search": "Paths were searched with the potential PET-MAD (PET-MAD-S 1.6, learned from r²SCAN without spin), with D3(BJ) added. From 2 choices of reacting atoms it relaxed 202 poses with the bonds half made, tried to climb from 21 of them to saddles, and drove the bonds from 20 other starts, and found 38 paths, repeats included. The choices were of these sorts: PH₂ goes to the Si atom and H to the Ge atom; PH₂ goes to the Ge atom and H to the Si atom. Some of those tries were on this slab with its other bare atoms of group IV capped by H, since the potential can let them catch the fragments. A saddle from there was only a first guess on the bare slab. 2 of the lowest paths were then tried in DFT. The record gives one that runs downhill from the gas if there is one, and otherwise the lowest, preferring those without side reactions. Each saddle has a negative curvature in DFT, and was followed down on both sides. A lower path, or another reaction altogether, may exist. Any barrier between the gas and the path's start wasn't searched for in DFT.", "zero_point_terms": "They are harmonic, from the vibrations of 10 atoms at and around the reacting bonds, with all the others held. Each is for r²SCAN+rVV10's own states, and needn't suit a method whose value is between others.", "warnings": "The optimiser's points go through the program's interface for dynamics, which can warn of a trajectory's energy whenever the search jumps to an unrelated structure. A real change of electronic state at a given structure shows against its single point, and is then listed as a doubt."}, "known_errors": ["This sort of step missed our check against measurements. Against 3 measured activation energies of hydrides' and HCl's sticking on Si(001) and Ge(001), with zero-point terms added and the lowest of our mechanisms for each, r²SCAN+rVV10 was off by 0.33 eV on average (98% of their mean size), and too low in each. On the same structures the error was 0.26 eV (77%) in HSE06-D3(BJ), 0.21 eV (62%) in rev-vdW-DF2, 0.19 eV (57%) in RPBE. An apparent activation energy of sticking is only a rough measure of the saddle's energy from the gas.", "In 94 random steps of this kind, a second search with two to four times the tries found a path more than 0.1 eV lower, or one with no barrier, in 6, where barriers averaged 1.0 eV. Six slower ones hadn't ended, and neither search can find a mechanism that wasn't among its routes.", "On our structures, mostly of non-metals, VASP's single points repeated 133 of r²SCAN+rVV10's barriers to 0.008 eV on average (1% of their mean size), and 159 reaction energies to 0.012 eV (1%). A finer k-mesh moved such values by under 0.01 eV on average (under 1%), and by 0.17 eV at most.", "Energies are electronic ones, extrapolated to no smearing, with no zero-point, thermal or entropy terms and no spin–orbit coupling. They hold for this slab and coverage, and the slab's size wasn't varied for this case."], "reacting_bonds": {"site_and_mechanism": "PH₂ goes to the Si atom and H to the Ge atom", "bonds_to_form": ["P145–Si11", "H146–Ge12"], "bonds_to_break": ["P145–H146"]}, "outcome": "One saddle was found on the path.", "values": [{"quantity": "barrier", "definition": "The energy of the saddle less that of the path's start.", "eV": {"r²SCAN+rVV10": 0.87, "HSE06-D3(BJ)": 1.0, "rev-vdW-DF2": 0.89, "RPBE": 0.87}, "agreement": "The slab's 3 methods with dispersion span 0.13 eV, or 15% of r²SCAN+rVV10's value.", "zero_point_term_to_add_eV": {"r²SCAN+rVV10": -0.11}}, {"quantity": "saddle's energy from the gas", "definition": "The energy of the saddle less that of the reactants apart. It's negative where the saddle lies below the gas's level.", "eV": {"r²SCAN+rVV10": -0.49, "HSE06-D3(BJ)": -0.48, "rev-vdW-DF2": -0.31, "RPBE": 0.12}, "agreement": "The slab's 3 methods with dispersion agree on the sign, and span 0.18 eV, or 37% of r²SCAN+rVV10's value. RPBE, without dispersion, has the opposite sign to r²SCAN+rVV10.", "zero_point_term_to_add_eV": {"r²SCAN+rVV10": -0.01}}, {"quantity": "reverse barrier", "definition": "The energy of the saddle less that of the path's end.", "eV": {"r²SCAN+rVV10": 1.46, "HSE06-D3(BJ)": 1.53, "rev-vdW-DF2": 1.34, "RPBE": 1.36}, "agreement": "The slab's 3 methods with dispersion span 0.19 eV, or 13% of r²SCAN+rVV10's value.", "zero_point_term_to_add_eV": {"r²SCAN+rVV10": -0.06}}, {"quantity": "adsorption energy", "definition": "The energy of the path's start less that of the reactants apart. It's negative where the gas binds. In that state Si11–P145 formed already, though none of the step's bonds has parted. Only places near the reacting sites were searched.", "eV": {"r²SCAN+rVV10": -1.36, "HSE06-D3(BJ)": -1.48, "rev-vdW-DF2": -1.19, "RPBE": -0.75}, "agreement": "The slab's 3 methods with dispersion agree on the sign, and span 0.29 eV, or 21% of r²SCAN+rVV10's value. RPBE, without dispersion, has the same sign as r²SCAN+rVV10.", "zero_point_term_to_add_eV": {"r²SCAN+rVV10": 0.1}}, {"quantity": "reaction energy", "definition": "The energy of the path's end less that of the reactants apart. It's negative where the step releases energy. The product is the minimum in which this path ends, and may not be the lowest.", "eV": {"r²SCAN+rVV10": -1.95, "HSE06-D3(BJ)": -2.0, "rev-vdW-DF2": -1.65, "RPBE": -1.24}, "agreement": "The slab's 3 methods with dispersion agree on the sign, and span 0.35 eV, or 18% of r²SCAN+rVV10's value. RPBE, without dispersion, has the same sign as r²SCAN+rVV10.", "zero_point_term_to_add_eV": {"r²SCAN+rVV10": 0.05}}], "rate_constants": {"about": "log₁₀ of rates in s⁻¹ over one saddle at one site, by harmonic transition-state theory. Each takes its method's energies, and r²SCAN+rVV10's quantum vibrations of the atoms that the zero-point terms cover, with those under 50 cm⁻¹ raised to that. The spread is that of the methods with dispersion. It isn't the whole error, since tunnelling, other paths, anharmonic motion and the other atoms' entropy are left out. None is given where a barrier is too low for the theory, or from a molecule that the method binds by under 3kT. They haven't been checked against measurements, and aren't rates of growth or etching.", "tables": [{"of": "From the gas over the saddle. It's for a free site and an ideal gas at 1 Torr, and holds while adsorbed molecules mostly desorb again. None is given where they would mostly fill the site.", "rates": [{"celsius": 400, "log10_per_second": {"r²SCAN+rVV10": null, "HSE06-D3(BJ)": null, "rev-vdW-DF2": 4.2, "RPBE": 1.0}}, {"celsius": 600, "log10_per_second": {"r²SCAN+rVV10": 4.8, "HSE06-D3(BJ)": 4.7, "rev-vdW-DF2": 3.7, "RPBE": 1.3}, "spread_in_decades": 1.1}, {"celsius": 800, "log10_per_second": {"r²SCAN+rVV10": 4.4, "HSE06-D3(BJ)": 4.3, "rev-vdW-DF2": 3.5, "RPBE": 1.5}, "spread_in_decades": 0.9}, {"celsius": 1000, "log10_per_second": {"r²SCAN+rVV10": 4.1, "HSE06-D3(BJ)": 4.1, "rev-vdW-DF2": 3.4, "RPBE": 1.7}, "spread_in_decades": 0.7}]}, {"of": "From the path's start over the saddle. The molecule can desorb instead, so this doesn't rank gases by how readily they react.", "rates": [{"celsius": 400, "log10_per_second": {"r²SCAN+rVV10": 6.6, "HSE06-D3(BJ)": 5.7, "rev-vdW-DF2": 6.5, "RPBE": 6.7}, "spread_in_decades": 0.9}, {"celsius": 600, "log10_per_second": {"r²SCAN+rVV10": 8.0, "HSE06-D3(BJ)": 7.2, "rev-vdW-DF2": 7.9, "RPBE": 8.0}, "spread_in_decades": 0.8}, {"celsius": 800, "log10_per_second": {"r²SCAN+rVV10": 8.9, "HSE06-D3(BJ)": 8.3, "rev-vdW-DF2": 8.8, "RPBE": 8.9}, "spread_in_decades": 0.6}, {"celsius": 1000, "log10_per_second": {"r²SCAN+rVV10": 9.5, "HSE06-D3(BJ)": 8.9, "rev-vdW-DF2": 9.4, "RPBE": 9.5}, "spread_in_decades": 0.6}]}, {"of": "Backwards from the path's end over the saddle.", "rates": [{"celsius": 400, "log10_per_second": {"r²SCAN+rVV10": 2.1, "HSE06-D3(BJ)": 1.7, "rev-vdW-DF2": 3.0, "RPBE": 2.9}, "spread_in_decades": 1.3}, {"celsius": 600, "log10_per_second": {"r²SCAN+rVV10": 4.6, "HSE06-D3(BJ)": 4.2, "rev-vdW-DF2": 5.3, "RPBE": 5.2}, "spread_in_decades": 1.1}, {"celsius": 800, "log10_per_second": {"r²SCAN+rVV10": 6.1, "HSE06-D3(BJ)": 5.8, "rev-vdW-DF2": 6.7, "RPBE": 6.6}, "spread_in_decades": 0.9}, {"celsius": 1000, "log10_per_second": {"r²SCAN+rVV10": 7.2, "HSE06-D3(BJ)": 6.9, "rev-vdW-DF2": 7.7, "RPBE": 7.6}, "spread_in_decades": 0.8}]}]}, "notes": ["HSE06-D3(BJ)'s values are less sure, since the program warned of the surface before the step, the path's start, the saddle and the path's end (dispersion reference change)."], "states": {"about": "All of these are r²SCAN+rVV10's, unless a key names another method. An atom's number is its place in the cell, and a bonded neighbour is any atom within about 1.3 times the sum of the covalent radii, which at a saddle can be a mere contact. Energies count from the surface before the step, with any arriving gas far away. An imaginary wavenumber is from DFT's curvature along a direction that the optimiser's model gave, so its size is a lower limit. Stiff vibrations are the harmonic ones above 1300 cm⁻¹, of the atoms around the reacting bonds alone. Bader's charges are left out where their basins were doubtful, and on a slab with covalent bonds between like atoms, where their signs can mislead. Löwdin's are on another scale, and are too positive by the electrons that their orbitals miss, as their mean shows. A slab's gap and edges are those of the whole thin slab at its k-points, surface states and underside included, so they aren't the material's own. Those points omit Γ, so they can overstate even the slab's gap, and serve only to compare states. Where a molecule has no bound empty level, its LUMO is a state of its box. The dipole is the whole cell's, and is positive where its positive end is on top.", "in_order": [{"state": "the surface before the step", "is": "a minimum", "bonded_neighbours_Å": {"Si11": "Si23 2.33, Si27 2.33, Ge12 2.45", "Ge12": "Si11 2.45, Si24 2.47, Si28 2.47"}, "loewdin_charges_e": {"Si11": 0.27, "Ge12": -0.16, "mean of all atoms": 0.04}, "gap_eV": {"r²SCAN+rVV10": 0.59, "HSE06-D3(BJ)": 0.97}, "band_edges_from_the_vacuum_eV": {"r²SCAN+rVV10": {"highest_filled": -5.33, "lowest_empty": -4.74}, "HSE06-D3(BJ)": {"highest_filled": -5.49, "lowest_empty": -4.53}}, "dipole_e_Å": -0.3}, {"state": "the arriving gas", "is": "a molecule of PH₃", "lengths_Å": {"P145–H146": 1.42}, "stiff_vibrations_per_cm": [2395, 2403, 2405], "bonded_neighbours_Å": {"P145": "H146 1.42, H147 1.42, H148 1.42", "H146": "P145 1.42"}, "loewdin_charges_e": {"P145": 0.06, "H146": 0.04, "mean of all atoms": 0.05}, "homo_lumo_gap_eV": {"r²SCAN+rVV10": 6.77, "HSE06-D3(BJ)": 6.92}}, {"state": "the path's start", "is": "a minimum", "energy_eV": -1.36, "lengths_Å": {"P145–Si11": 2.29, "H146–Ge12": 4.21, "P145–H146": 1.41}, "stiff_vibrations_per_cm": [2330, 2455, 2469], "bonded_neighbours_Å": {"Si11": "P145 2.29, Si23 2.36, Si27 2.36, Ge12 2.51", "Ge12": "Si28 2.48, Si24 2.48, Si11 2.51", "P145": "H148 1.41, H146 1.41, H147 1.42, Si11 2.29", "H146": "P145 1.41"}, "loewdin_charges_e": {"Si11": 0.1, "Ge12": -0.2, "P145": 0.47, "H146": 0.08, "mean of all atoms": 0.04}, "gap_eV": {"r²SCAN+rVV10": 0.63, "HSE06-D3(BJ)": 1.01}, "dipole_e_Å": 0.2}, {"state": "the saddle", "is": "a saddle", "energy_eV": -0.49, "lengths_Å": {"P145–Si11": 2.28, "H146–Ge12": 1.96, "P145–H146": 1.63}, "angles_deg": {"H146–P145–Si11": 86, "P145–H146–Ge12": 117}, "imaginary_wavenumber_per_cm": 907, "stiff_vibrations_per_cm": [1317, 2313, 2438], "bonded_neighbours_Å": {"Si11": "P145 2.28, Si27 2.34, Si23 2.34, Ge12 2.48", "Ge12": "H146 1.96, Si28 2.43, Si24 2.43, Si11 2.48", "P145": "H148 1.41, H147 1.43, H146 1.63, Si11 2.28", "H146": "P145 1.63, Ge12 1.96"}, "loewdin_charges_e": {"Si11": 0.1, "Ge12": -0.16, "P145": 0.25, "H146": 0.06, "mean of all atoms": 0.04}, "gap_eV": {"r²SCAN+rVV10": 0.64, "HSE06-D3(BJ)": 1.02}, "dipole_e_Å": 0.06}, {"state": "the path's end", "is": "a minimum", "energy_eV": -1.95, "lengths_Å": {"P145–Si11": 2.27, "H146–Ge12": 1.53, "P145–H146": 3.85}, "stiff_vibrations_per_cm": [2072, 2340, 2358], "bonded_neighbours_Å": {"Si11": "P145 2.27, Si27 2.36, Si23 2.36, Ge12 2.45", "Ge12": "H146 1.53, Si28 2.40, Si24 2.40, Si11 2.45", "P145": "H148 1.42, H147 1.43, Si11 2.27", "H146": "Ge12 1.53"}, "loewdin_charges_e": {"Si11": 0.17, "Ge12": 0.05, "P145": 0.0, "H146": -0.01, "mean of all atoms": 0.04}, "gap_eV": {"r²SCAN+rVV10": 0.64, "HSE06-D3(BJ)": 1.02}, "dipole_e_Å": -0.28}]}, "structures": {"about": "Positions in Å of the reacting groups and the atoms that hold them, with the vacuum along +z. The slab is periodic in its plane, so two bonded atoms may be printed a cell apart. The minima and saddles are r²SCAN+rVV10's.", "the path's start": "Si11 8.50 7.69 14.78; Ge12 10.92 7.69 15.44; Si23 7.81 5.68 13.76; Si24 11.41 5.88 13.82; Si27 7.81 9.70 13.76; Si28 11.41 9.50 13.82; P145 7.28 7.69 16.72; H146 7.47 6.61 17.60; H147 5.87 7.68 16.52; H148 7.46 8.80 17.56", "the saddle": "Si11 8.36 7.68 14.82; Ge12 10.81 7.69 15.19; Si23 7.79 5.66 13.78; Si24 11.42 5.82 13.78; Si27 7.79 9.71 13.79; Si28 11.44 9.56 13.79; P145 8.39 7.58 17.09; H146 10.00 7.35 16.95; H147 7.25 7.12 17.81; H148 8.42 8.93 17.50", "the path's end": "Si11 8.29 7.69 15.00; Ge12 10.73 7.69 15.04; Si23 7.81 5.71 13.79; Si24 11.42 5.78 13.75; Si27 7.80 9.66 13.79; Si28 11.42 9.59 13.75; P145 7.55 7.54 17.13; H146 11.34 7.69 16.46; H147 6.18 7.59 16.75; H148 7.61 8.95 17.35"}, "run_times": ["relaxations with the learned potential PET-MAD and D3(BJ) (144 atoms): 45 s on 8 vCPUs (Intel Xeon).", "r²SCAN+rVV10 relaxation in our DFT code, with the learned potential PET-MAD choosing the steps, 6 runs (144 to 148 atoms): 54 to 217 s each on 16 vCPUs (AMD EPYC, Intel Xeon).", "r²SCAN+rVV10 single point in our DFT code, with a search for lower electronic states, 9 runs (144 to 148 atoms): 119 to 400 s each on 16 vCPUs (AMD EPYC, Intel Xeon).", "search for the step's paths with the learned potential PET-MAD and D3(BJ), 2 runs (148 to 162 atoms): 2,287 to 3,527 s each on 16 vCPUs (AMD EPYC).", "r²SCAN+rVV10 relaxation of a molecule in our DFT code, with the learned potential PET-MAD choosing the steps, 2 runs (4 atoms): 12 to 22 s each on 8 vCPUs (AMD EPYC).", "r²SCAN+rVV10 single point of a molecule in our DFT code, with a search for lower electronic states (4 atoms): 16 s on 8 vCPUs (AMD EPYC).", "r²SCAN+rVV10 search for saddles and their ends in our DFT code, with the learned potential PET-MAD choosing the steps (148 atoms): 932 s on 16 vCPUs (AMD EPYC).", "rev-vdW-DF2 single point of a molecule in our DFT code, with a search for lower electronic states (4 atoms): 9 s on 8 vCPUs (AMD EPYC).", "RPBE single point of a molecule in our DFT code, with a search for lower electronic states (4 atoms): 6 s on 8 vCPUs (AMD EPYC).", "HSE06-D3(BJ) single point of a molecule in our DFT code, with a search for lower electronic states (4 atoms): 10 s on 8 vCPUs (AMD EPYC).", "rev-vdW-DF2 single point in our DFT code, with a search for lower electronic states (144 atoms): 67 s on 16 vCPUs (AMD EPYC).", "RPBE single point in our DFT code, with a search for lower electronic states (144 atoms): 48 s on 16 vCPUs (AMD EPYC).", "HSE06-D3(BJ) single point in our DFT code, with a search for lower electronic states (144 atoms): 21 s on one H200.", "rev-vdW-DF2 single points on 3 structures in our DFT code, with a search for lower electronic states (148 atoms): 271 s on 16 vCPUs (AMD EPYC).", "RPBE single points on 3 structures in our DFT code, with a search for lower electronic states (148 atoms): 214 s on 16 vCPUs (AMD EPYC).", "HSE06-D3(BJ) single points on 3 structures in our DFT code, with a search for lower electronic states (148 atoms): 66 s on one H200.", "r²SCAN+rVV10 force constants by finite differences in our DFT code, 4 runs (144 to 148 atoms): 310 to 865 s each on 16 vCPUs (AMD EPYC).", "r²SCAN+rVV10 force constants by finite differences in our DFT code (4 atoms): 36 s on 8 vCPUs (AMD EPYC)."]}